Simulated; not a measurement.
{"formula": "ScFe2Al4", "space_group": "I4/mmm", "property": "plasma frequency and Fermi velocity", "method": {"name": "r²SCAN", "program": "The DFT code and BoltzTraP2 26.3.1", "known_error": "In our tests on 28 metals, its plasma frequencies missed the measured ones by 13% in the median and were mostly too high, most of all in the magnets Fe and FeSn, at 1.7 and 2.6 times the measured."}, "notes": ["BoltzTraP2 interpolated the bands from 1265 irreducible k-points. The sums over the Fermi surface are at 300 K, without spin–orbit coupling, averaged over magnetic domains. The plasma frequency is Drude's, unscreened. All electrons are taken to have one mean free path λ, which isn't calculated. Correlations that make electrons heavier are left out.", "These are the figures of the magnetic order that is given, and can change much with that order.", "The remaining notes are on the crystal's structure and ground state.", "r²SCAN puts the magnetic metals Cr, Fe and Co too low in energy beside many of their compounds, so one that has been made can seem unstable, most of all where that element is among its competing phases.", "r²SCAN can give a metal moments that are too large, or that the real one lacks, and can choose the wrong order."], "caution": "The crystal's structure or ground state is in some doubt; see the notes after the results.", "values": {"plasma_frequency_eV": 2.33, "rms_fermi_velocity_1e5_m_per_s": 2.38, "resistivity_times_mean_free_path_1e-16_ohm_m2": 25.1, "lowest_plasma_frequency_eV": 1.97, "highest_plasma_frequency_eV": 2.5, "resistivity_times_mean_free_path_along_best_axis_1e-16_ohm_m2": 22.4, "resistivity_times_mean_free_path_along_worst_axis_1e-16_ohm_m2": 33.1, "spin_polarisation_of_current_percent": -5}, "structure": {"cell": {"a": 6.446, "c": 5.011}, "sites": [["Sc", "2a", 0, 0, 0], ["Fe", "4d", 0, 0.5, 0.25], ["Al", "8h", 0.3002, 0.3002, 0]], "relaxed_in": "r²SCAN", "starting_structure": "a calculated one from the Alexandria database"}, "ground_state": {"method": "r²SCAN", "program": "dft", "energy_above_hull_meV_per_atom": 88, "magnetic_order": "ferrimagnetic", "kind_of_order_is_decided_in_this_method": false}, "notes_on_the_results": {"notes": ["The plasma frequency is 2.50 eV in the ab plane and 1.97 along c, with a root mean square of 2.33.", "The resistivity times λ is 22.4 × 10⁻¹⁶ Ω m² in the ab plane and 33.1 along c, with a harmonic mean of 25.1.", "The mean plasma frequency is 1.61 eV for the majority spin and 1.69 eV for the minority spin, which add in squares. In these sums the two spins have 0.38 and 0.17 states per eV and atom, with root-mean-square velocities of 1.97 and 3.10 × 10⁵ m/s. With one relaxation time, the current's spin polarisation is 5%, in favour of the minority spin.", "The remaining notes are on the crystal's structure and ground state.", "The magnetic order is undecided, since the lowest states are too close to rank with confidence.", "In its magnetic order, a distortion shifts atoms by up to 0.03 Å, which is averaged out in the structure that is given."]}, "run_times": {"this_property": ["r²SCAN single point with band energies, 8 runs (14 atoms, 432 k-points, spin-polarised): from 20 s (bands at 75 k-points) to 74 s (bands at 320 k-points) on 16 vCPUs, summing to 6.2 min.", "BoltzTraP2, band interpolation and Boltzmann transport, 4 runs (14 atoms, 14 bands): from 3 s (75 irreducible k-points) to 12 s (1,265 irreducible k-points) on 4 vCPUs (AMD EPYC), summing to 22 s.", "Together these used 1.7 vCPU-hours."]}}